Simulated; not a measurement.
{"formula": "KBiCuCl6", "space_group": "C2", "property": "effective masses", "method": {"name": "r²SCAN+rVV10 without spin–orbit coupling or phonons, as the bare bands' conductivity masses, averaged over each edge's carriers at 300 K", "program": "The DFT code and BoltzTraP2 26.3.1"}, "notes": ["A carrier's mass is the harmonic mean over directions.", "The distance to the next band is the least at one k-point, among the states within 0.1 eV of the edge.", "A density-of-states mass is that of one band with both spins which would hold as many carriers.", "The moments are held in their order, which a real crystal may have lost at 300 K. Another order, even of nearly the same energy, can halve or double a heavy mass.", "Coordinates of k are in the reciprocal axes of the conventional cell.", "The remaining notes are on the crystal's structure and ground state.", "r²SCAN binds monovalent Cu in halides too weakly against divalent Cu and the metal, by 0.3 to 0.5 eV for each Cu atom in our tests against measurement. So it makes the real CuCl, CuBr and CuI unstable, and halides with less Cu too stable.", "Without a U, the gap in r²SCAN+rVV10 of a compound with moments on an open d shell can be several times too narrow.", "r²SCAN+rVV10 can choose the wrong magnetic order, or give one to a crystal that really has none."], "caution": "Some of these results are doubtful; see the notes after them.", "values": {"electron_mass_mₑ": 6.9, "electron_masses_by_direction_mₑ": {"at 4° from [101]": 4.5, "along b": 7.3, "at 7° from [10−1]": 14}, "electron_density_of_states_mass_mₑ": 3.6, "effective_density_of_conduction_states_at_300_K_per_cm3": 1.7e+20, "conduction_bottom_at": "zone-boundary point k = (0, 1, 0.5)", "distance_to_the_next_conduction_band_of_its_spin_eV": 2.99, "distance_to_the_conduction_bottom_of_the_other_spin_eV": 3.0, "hole_mass_mₑ": 7.5, "hole_masses_by_direction_mₑ": {"at 10° from [10−1]": 3.4, "at 13° from [101]": 14, "along b": 28}, "hole_density_of_states_mass_mₑ": 5.3, "effective_density_of_valence_states_at_300_K_per_cm3": 3.1e+20, "valence_top_at": "zone-boundary point k = (0, 0, 0.5)", "distance_to_the_next_valence_band_of_its_spin_eV": 0.03, "distance_to_the_valence_top_of_the_other_spin_eV": 0.09}, "structure": {"cell": {"a": 6.968, "b": 11.248, "c": 6.612, "beta": 94.6}, "sites": [["K", "2a", 0, 0, 0], ["Bi", "2b", 0, 0.6625, 0.5], ["Cu", "2b", 0, 0.3182, 0.5], ["Cl", "4c", 0.128, 0.4606, 0.7201], ["Cl", "4c", 0.1662, 0.174, 0.6938], ["Cl", "4c", 0.1912, 0.8044, 0.7567]], "relaxed_in": "r²SCAN+rVV10", "starting_structure": "a calculated one from the Alexandria database"}, "ground_state": {"method": "r²SCAN+rVV10", "program": "dft", "energy_above_hull_meV_per_atom": 50, "magnetic_order": "ferromagnetic", "kind_of_order_is_decided_in_this_method": false}, "notes_on_the_results": {"notes": ["HSE06 puts the valence top at zone-boundary point k = (0, 1, 0), so the holes' masses may differ from these.", "The gap of these bands, 1.10 eV, is well under HSE06's, 2.42, but HSE06 can overstate the gaps of such compounds, so either may be the nearer.", "The remaining notes are on the crystal's structure and ground state.", "The magnetic order is undecided, since the lowest states are too close to rank with confidence.", "The gap depends on the order: in r²SCAN+rVV10 and on the same k-points, another state, with opposed spins and no net moment, has a gap that is 0.07 eV wider."], "on_the_method": {"known_error": "We have no test on magnets or on bands as narrow as its electrons' and holes', whose masses depend strongly on the functional, and whose real carriers often hop as small polarons."}}, "run_times": {"this_property": ["r²SCAN+rVV10 single point with band energies, 4 runs (9 atoms, 160 k-points, spin-polarised): from 30 s (bands at 72 k-points) to 1.8 min (bands at 320 k-points) on 16 vCPUs (Intel Xeon), summing to 4.6 min.", "BoltzTraP2, band interpolation and Boltzmann transport (9 atoms, 6 bands, 322 irreducible k-points): 5 s on 4 vCPUs (AMD EPYC).", "Together these used 74 vCPU-minutes."]}}